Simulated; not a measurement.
{"formula": "K3GaSe3", "space_group": "P2_1/c", "property": "electric field gradients and quadrupole couplings", "method": {"name": "r²SCAN+rVV10", "program": "dft", "known_error": "In our tests on 74 crystals, 83 quadrupole couplings of various elements lay typically 10% from the measured ones, and within 25% four times in five, though small ones can be far off."}, "notes": ["The gradients are for atoms at rest. Vzz is the tensor's principal value of largest size. A coupling is the size of eQVzz/h, for the isotope's tabulated quadrupole moment Q (Stone, IAEA, INDC(NDS)-0833, 2021). A site's number counts its element's sites in the structure's order.", "The remaining notes are on the crystal's structure and ground state.", "The gap in r²SCAN+rVV10 is typically 20 to 30% too narrow, by our tests."], "caution": "Some of these results are doubtful; see the notes after them.", "values": {"sites": {"K1": {"Vzz_1e21_V_per_m2": -1.35, "asymmetry": 0.74, "isotope": "39K", "quadrupole_coupling_size_MHz": 1.96, "highest_NQR_line_MHz": 1.07}, "K2": {"Vzz_1e21_V_per_m2": 2.52, "asymmetry": 0.49, "isotope": "39K", "quadrupole_coupling_size_MHz": 3.68, "highest_NQR_line_MHz": 1.91}, "K3": {"Vzz_1e21_V_per_m2": 0.75, "asymmetry": 0.99, "isotope": "39K", "quadrupole_coupling_size_MHz": 1.1, "highest_NQR_line_MHz": 0.631}, "Ga": {"Vzz_1e21_V_per_m2": 4.82, "asymmetry": 0.65, "Vzz_axis": "at 85° to its shortest bond (to Se)", "isotope": "69Ga", "quadrupole_coupling_size_MHz": 19.9, "highest_NQR_line_MHz": 10.6}, "Se1": {"Vzz_1e21_V_per_m2": 23.6, "asymmetry": 0.3}, "Se2": {"Vzz_1e21_V_per_m2": -20.2, "asymmetry": 0.53}, "Se3": {"Vzz_1e21_V_per_m2": 24.4, "asymmetry": 0.14}}}, "structure": {"cell": {"a": 8.006, "b": 12.775, "c": 10.437, "beta": 127.3}, "sites": [["K", "4e", 0.1295, 0.1189, 0.4754], ["K", "4e", 0.1609, 0.0938, 0.8941], ["K", "4e", 0.368, 0.6874, 0.5812], ["Ga", "4e", 0.4348, 0.063, 0.3347], ["Se", "4e", 0.1479, 0.1828, 0.1867], ["Se", "4e", 0.34, 0.6099, 0.874], ["Se", "4e", 0.3699, 0.5535, 0.2675]], "relaxed_in": "r²SCAN+rVV10", "starting_structure": "a calculated one from the Materials Project"}, "ground_state": {"method": "r²SCAN+rVV10", "program": "dft", "energy_above_hull_meV_per_atom": 0, "magnetic_order": "none"}, "notes_on_the_results": {"notes": ["By Löwdin's projections, Ga's p orbital along the axis of Vzz holds 0.60 electrons, and the two across it 0.63 each on average. These counts move charge from anions to cations, so they compare only between sites with like neighbours, and to about 0.03 electron. In our tests an imbalance of under 0.2 electron followed the gradient poorly.", "Where the asymmetry is near 1, Vzz's sign and axis say little."]}, "run_times": {"this_property": ["r²SCAN+rVV10 single point with electric field gradients (28 atoms, 48 k-points): 23 s on 16 vCPUs (AMD EPYC).", "r²SCAN+rVV10 single point (28 atoms, 48 k-points): 47 s on 16 vCPUs (AMD EPYC).", "Together these used 19 vCPU-minutes."]}}